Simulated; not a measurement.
{"formula": "Sc2Pd3Zn4", "space_group": "C2/m", "property": "electric field gradients and quadrupole couplings", "method": {"name": "r²SCAN", "program": "our DFT code", "known_error": "In our tests on 74 crystals, 83 quadrupole couplings of various elements lay typically 10% from the measured ones, and within 25% four times in five, though small ones can be far off."}, "notes": ["The gradients are for atoms at rest. Vzz is the tensor's principal value of largest size. A coupling is the size of eQVzz/h, for the isotope's tabulated quadrupole moment Q (Stone, IAEA, INDC(NDS)-0833, 2021). A site's number counts its element's sites in the structure's order."], "caution": "Some of these results are doubtful; see the notes after them.", "structure": {"cell": {"a": 8.84, "b": 3.945, "c": 8.423, "beta": 107.65}, "sites": [["Sc", "4i", 0.3284, 0, 0.7675], ["Pd", "2a", 0, 0, 0], ["Pd", "4i", 0.333, 0, 0.4292], ["Zn", "4i", 0.0092, 0, 0.3501], ["Zn", "4i", 0.3358, 0, 0.1067]], "relaxed_in": "r²SCAN", "starting_structure": "a calculated one from the Alexandria database"}, "values": {"sites": {"Sc": {"Vzz_1e21_V_per_m2": 4.18, "asymmetry": 0.11, "Vzz_axis": "at 81° to its shortest bond (to Pd)", "isotope": "45Sc", "quadrupole_coupling_size_MHz": 22.2, "highest_NQR_line_MHz": 4.76}, "Pd1": {"Vzz_1e21_V_per_m2": 1.23, "asymmetry": 0.36, "isotope": "105Pd", "quadrupole_coupling_size_MHz": 19.6, "highest_NQR_line_MHz": 5.74}, "Pd2": {"Vzz_1e21_V_per_m2": -5.57, "asymmetry": 0.54, "isotope": "105Pd", "quadrupole_coupling_size_MHz": 88.9, "highest_NQR_line_MHz": 25.4}, "Zn1": {"Vzz_1e21_V_per_m2": -2.1, "asymmetry": 0.01, "isotope": "67Zn", "quadrupole_coupling_size_MHz": 6.2, "highest_NQR_line_MHz": 1.86}, "Zn2": {"Vzz_1e21_V_per_m2": -3.33, "asymmetry": 0.25, "isotope": "67Zn", "quadrupole_coupling_size_MHz": 9.81, "highest_NQR_line_MHz": 2.91}}}, "ground_state": {"method": "r²SCAN", "program": "our DFT code", "energy_above_hull_meV_per_atom": 30, "magnetic_order": "none"}, "notes_on_the_results": {"notes": ["The gradient at Pd1 and Pd2 is what is left of large parts that cancel. In our repeats of gradients over 0.3 × 10²¹ V/m² that passed our other checks, our DFT code's and VASP's sizes differed by over a quarter at 3 of 36 sites of Pd and 12 of 55 of Pt.", "At Pd1, Pd2, Zn1 and Zn2, a coarser mesh of k-points may change the gradient by up to a quarter, or by 0.04 × 10²¹ V/m² where it is small."]}, "run_times": {"this_property": ["Our DFT code, r²SCAN single point with electric field gradients, 2 runs (9 atoms): 20 s (1,512 k-points) and 40 s (3,072 k-points) on 16 vCPUs (AMD EPYC)."]}}